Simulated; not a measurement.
{"material": "amorphous Si₁₁As₆Se₈₃", "nominal_atomic_percent": {"As": 6.0, "Se": 83.0, "Si": 11.0}, "how_its_cells_were_made": "A learned potential (a NEP) cooled 6 melts of about 100 atoms (starting temperature 1200 K) at 0.7 K/ps, under 0.3 GPa, and another, PET-MAD, annealed them. VASP, in r²SCAN+rVV10 without spin, then relaxed each glass's atoms and volume at 0 K. The melts were cooled under a load, which was chosen to bring six trial glasses near their measured densities. So fast a quench leaves more disorder than a real glass has, and the composition may really crystallise or unmix.", "cell": "Number 1 of 6. One cell's values scatter about the glass's.", "atoms_in_the_cell": {"As": 6, "Se": 83, "Si": 11}, "structure": {"method": "A learned potential's quench, last relaxed in r²SCAN+rVV10 by our DFT code.", "cubic_cell_side_angstrom": 14.584, "positions_angstrom": {"As": [[9.09, 9.99, 4.72], [6.96, 5.39, 7.75], [8.84, 2.43, 9.14], [7.78, 13.74, 3.24], [4.11, 4.9, 4.72], [6.67, 7.03, 4.14]], "Se": [[5.87, 0.08, 6.46], [6.88, 2.11, 10.54], [4.36, 2.54, 4.19], [13.04, 0.37, 2.68], [4.87, 7.67, 1.19], [5.96, 11.01, 1.78], [9.33, 10.02, 12.71], [14.46, 8.84, 7.34], [0.6, 13.53, 5.52], [8.28, 11.61, 2.18], [2.8, 5.46, 2.76], [11.09, 5.91, 3.93], [12.08, 4.58, 5.53], [11.72, 11.98, 0.35], [4.66, 6.81, 12.29], [3.04, 1.28, 9.42], [13.54, 13.17, 14.01], [1.5, 1.1, 1.08], [9.71, 8.95, 6.91], [9.34, 13.45, 5.09], [11.97, 5.99, 12.98], [9.27, 0.63, 2.06], [9.24, 0.18, 8.34], [14.07, 0.41, 9.57], [4.55, 10.81, 11.82], [8.18, 2.45, 5.41], [13.41, 1.93, 7.93], [14.42, 3.3, 12.4], [11.17, 5.68, 9.19], [1.58, 10.44, 14.19], [12.22, 7.94, 4.55], [4.83, 0.28, 12.27], [5.24, 7.05, 7.63], [10.57, 4.29, 7.36], [2.69, 3.01, 0.36], [12.06, 0.86, 6.3], [5.71, 0.91, 1.24], [4.09, 12.88, 3.92], [12.21, 11.33, 5.7], [8.07, 5.77, 5.66], [8.29, 3.03, 14.04], [8.2, 14.22, 13.12], [14.37, 6.56, 10.29], [4.51, 13.99, 14.38], [13.58, 8.15, 1.11], [6.02, 5.74, 0.64], [3.26, 7.89, 10.75], [2.27, 8.95, 7.43], [13.58, 10.22, 8.95], [6.44, 12.84, 9.4], [2.04, 6.09, 9.81], [2.71, 10.26, 1.65], [3.24, 9.71, 5.48], [0.5, 2.51, 4.63], [8.27, 11.3, 9.31], [10.0, 8.63, 14.53], [2.25, 12.44, 2.59], [12.94, 9.56, 12.3], [3.6, 12.01, 6.06], [2.75, 11.97, 12.84], [0.58, 6.11, 5.32], [8.55, 8.22, 3.19], [1.12, 6.25, 13.84], [12.71, 12.17, 7.75], [8.31, 6.19, 11.58], [5.22, 3.64, 7.53], [11.41, 12.72, 11.19], [10.33, 2.17, 11.03], [6.04, 9.44, 0.06], [12.28, 14.48, 12.57], [1.84, 7.35, 3.78], [13.82, 4.03, 1.52], [6.89, 10.56, 5.61], [3.02, 1.77, 11.69], [6.15, 5.33, 11.19], [6.34, 8.68, 8.94], [9.34, 7.09, 9.63], [7.04, 5.11, 2.75], [12.14, 9.27, 2.66], [14.25, 11.73, 4.39], [2.39, 5.11, 6.46], [4.48, 11.63, 9.59], [1.58, 14.06, 9.07]], "Si": [[13.79, 0.63, 4.83], [8.42, 1.71, 12.18], [7.82, 0.97, 0.35], [14.12, 5.57, 12.32], [11.33, 11.11, 12.83], [14.53, 2.09, 2.46], [12.15, 8.09, 13.86], [7.76, 9.85, 7.59], [8.16, 0.36, 6.34], [5.92, 2.27, 5.82], [0.73, 4.05, 14.38]]}}, "density": {"method": "The volume that VASP's r²SCAN+rVV10 gave after the learned potential's quench.", "known_error": "It was about 4% under the measured density in 32 chalcogenide glasses and films.", "g_per_cm3": 3.92}, "thermal_conductivity": {"method": "Calculated by the harmonic theory of Allen and Feldman, in r²SCAN+rVV10 without spin, by our plane-wave PAW DFT code. That relaxed the cell's atoms again at its volume, to 0.003 eV/Å, and found its force constants by perturbation theory, at 300 eV and Γ. They were interpolated to 4×4×4 wavevectors, with the long-ranged forces of the Born charges. A mode's diffusivity sums its couplings to the others by the heat flux, and we gave that sum's delta function a Gaussian's standard deviation of 0.38 meV, which is four spacings of the lower half of the modes. The modes have Bose–Einstein statistics, and the structure is frozen at every temperature. Anharmonicity, the long free paths of sound waves, any electrons' heat and a film's interfaces are left out.", "known_error": "It usually reads low, and it failed its check on changes. For about 35 chalcogenide glasses and films at room temperature, it gave a median of about 0.75 of the measured value, and 0.6 to 1.15 for eight in ten. Most bulk selenides read about 0.7, as did Ge₂Sb₂Te₅, the best-measured film, while one laboratory's films and two Te-rich glasses mostly read high. It followed the changes among bulk Ge–Ga–Se glasses, but among like tellurides it did worse than assuming none. Other temperatures are unchecked, and many such glasses soften or crystallise below 600 K.", "cautions": ["Some of these results are doubtful; see the notes after them."], "at_300_k_w_per_m_k": 0.117, "along_x_y_and_z_at_300_k_w_per_m_k": [0.0917, 0.115, 0.145], "by_temperature_w_per_m_k": {"100 K": 0.107, "150 K": 0.112, "200 K": 0.115, "250 K": 0.116, "300 K": 0.117, "400 K": 0.118, "500 K": 0.119, "600 K": 0.119}, "notes_on_the_results": {"cautions": ["In this cell, some interpolated modes away from Γ are imaginary, and are left out."]}}, "dielectric_response": {"method": "Perturbation theory in r²SCAN+rVV10 by our DFT code, on one shifted k-point, with the ions' part from the harmonic modes at Γ. One soft mode can dominate that part in a cell.", "known_error": "These weren't checked against measurements, and defect levels in a quenched cell's gap can inflate them. In 99 chalcogenide cells the electronic constant was a median 6% above that of a method in VASP, and the static one 9%.", "electronic_dielectric_constant": 6.22, "static_dielectric_constant": 7.68, "mean_born_charges_e": {"As": 1.71, "Se": -0.41, "Si": 2.2}}, "run_times": ["r²SCAN+rVV10 relaxation, perturbation theory with a field and Allen–Feldman sums in our DFT code (100 atoms): 1,350 s on 16 vCPUs (AMD EPYC)."]}